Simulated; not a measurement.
{"formula": "Zn2Sn2As3P", "space_group": "C2", "property": "lattice thermal conductivity", "of": {"temperature_K": 300}, "method": {"name": "the phonons' Boltzmann equation with three-phonon, four-phonon and isotope scattering, and wave-like tunnelling between branches, on forces from r²SCAN+rVV10", "program": "The DFT code, phono3py 4.13 and FourPhonon 1.3, with our own scripts for the force constants", "known_error": "In our test of r²SCAN near 300 K on 44 crystals that are bonded in three dimensions, it lay typically 13% above single crystals' measured values and 50% above polycrystals', and one in ten was off by a factor of 2."}, "notes": ["As and P are ordered here on sites with like surroundings, over which a real sample may mix them at random. The conductivity is the ordered model's. Scattering by disorder is left out, so the disordered alloy's may be several times lower, above all where it mixes unlike masses.", "The conductivity is a mean over directions, for the perfect lattice as it is at 0 K, whether or not that survives to this temperature.", "The force constants were fitted to the forces in 178 randomly displaced supercells, with Born charges found by perturbation theory with r²SCAN.", "The strongest bonds set the cubic forces' share, which says little of a loosely held atom.", "The carriers' medians are weighted by the heat that each mode carries, and that of the free path needn't be the product of the other two. These medians follow whichever modes still carry the heat, so more scattering can raise them.", "Branches are counted from the lowest at each wavevector.", "The phonons' mesh has 1,210 wavevectors, and a listed mode's share of the heat is that of all its equivalent wavevectors together. The modes nearest Γ also stand for the longer waves that the mesh misses, so their shares, and those of the lowest frequencies, depend on the mesh.", "Tunnelling between branches is in the conductivity, and is left out of the shares of the heat and of the medians.", "The grains' walls are taken to scatter every phonon.", "An element's sites are numbered in the order in which the structure lists them.", "Wavevectors q are in the reciprocal axes of the conventional cell.", "The values leave out spin–orbit coupling."], "caution": "The crystal's structure or ground state is in some doubt; see the notes after the results.", "values": {"conductivity_W_per_m_K": 19, "conductivity_by_axis_W_per_m_K": {"a": 19, "b": 19, "c": 18}, "principal_conductivities_W_per_m_K": [18, 19, 19], "isotopically_pure_conductivity_W_per_m_K": 19, "conductivity_in_100_nm_grains_W_per_m_K": 6.2, "frequency_below_which_heat_is_carried_in_100_nm_grains_cm-1": {"50%": 57, "90%": 120}, "percent_of_heat_by_the_lowest_three_branches_in_100_nm_grains": 58, "lattice_thermal_diffusivity_mm2_per_s": 12, "isochoric_heat_capacity_MJ_per_m3_K": 1.59, "heat_carriers": {"median_free_path_nm": 330, "median_speed_km_per_s": 2.5, "median_lifetime_ps": 130, "percent_of_heat_capacity_that_carries_half_the_heat": 0.72}, "frequency_below_which_heat_is_carried_cm-1": {"50%": 39, "90%": 89}, "percent_of_heat_by_frequency_cm-1": {"0 to 20": 12, "20 to 40": 42, "40 to 60": 27, "60 to 80": 6, "80 to 100": 5, "100 to 120": 4, "over 120": 4}, "percent_of_heat_by_branch": {"1": 32, "2": 25, "3": 26, "4": 1, "5": 1, "6": 2, "7 to 24": 12}, "modes_that_carry_the_most_heat": [{"branch": 3, "at": "q = (0, 1/11, 0)", "equivalent_wavevectors": 2, "frequency_cm-1": 23, "speed_km_per_s": 4.3, "lifetime_ps": 450, "percent_of_heat": 2.8}, {"branch": 3, "at": "q = (1/5, 0, 0)", "equivalent_wavevectors": 2, "frequency_cm-1": 25, "speed_km_per_s": 4.3, "lifetime_ps": 430, "percent_of_heat": 2.8}, {"branch": 3, "at": "q = (0, 0, 1/11)", "equivalent_wavevectors": 2, "frequency_cm-1": 27, "speed_km_per_s": 4.5, "lifetime_ps": 360, "percent_of_heat": 2.6}, {"branch": 3, "at": "q = (0, 1/11, 1/11)", "equivalent_wavevectors": 4, "frequency_cm-1": 38, "speed_km_per_s": 4.7, "lifetime_ps": 180, "percent_of_heat": 2.4}, {"branch": 3, "at": "q = (1/5, 1/11, 0)", "equivalent_wavevectors": 4, "frequency_cm-1": 37, "speed_km_per_s": 4.5, "lifetime_ps": 190, "percent_of_heat": 2.3}, {"branch": 3, "at": "q = (1/5, 0, −1/11)", "equivalent_wavevectors": 2, "frequency_cm-1": 28, "speed_km_per_s": 4.5, "lifetime_ps": 280, "percent_of_heat": 2.0}, {"branch": 3, "at": "q = (1/5, 1/11, −1/11)", "equivalent_wavevectors": 4, "frequency_cm-1": 40, "speed_km_per_s": 4.8, "lifetime_ps": 130, "percent_of_heat": 1.8}, {"branch": 1, "at": "q = (0, 0, 1/11)", "equivalent_wavevectors": 2, "frequency_cm-1": 13, "speed_km_per_s": 2.8, "lifetime_ps": 490, "percent_of_heat": 1.3}], "heat_capacity_weighted_anharmonic_linewidth_percent_of_frequency": 1.1, "cubic_forces_at_classical_thermal_displacements_percent_of_harmonic": 18, "four_phonon_percent_of_heat_carrying_phonons_scattering": 10, "tunnelling_percent_of_conductivity": 1}, "measured": ["Measured on ZnSnP0.5As1.5 (alloy, I-42d): thermal conductivity 2.8 W/(m K) (300 K, flash thermal diffusivity)."], "structure": {"cell": {"a": 12.968, "b": 5.792, "c": 5.775, "beta": 116.44}, "sites": [["Zn", "4c", 0.1206, 0, 0.8604], ["Sn", "4c", 0.1244, 0.4877, 0.3776], ["As", "2a", 0, 0.7662, 0], ["As", "4c", 0.2499, 0.7416, 0.7769], ["P", "2b", 0, 0.2252, 0.5]], "relaxed_in": "r²SCAN+rVV10", "starting_structure": "a calculated one from the Open Quantum Materials Database"}, "ground_state": {"method": "r²SCAN+rVV10", "program": "dft", "energy_above_hull_meV_per_atom": 2, "magnetic_order": "none"}, "notes_on_the_results": {"notes": ["The direction of the lowest principal value lies 8° from c.", "The conductivity would be 12% higher without four-phonon scattering, and 1% lower in the relaxation-time approximation.", "Our own correction for the longest sound waves, which phono3py's mesh samples poorly, gives 14% of the conductivity.", "By the fitted force constants, the lowest optical mode at Γ is 67 cm⁻¹, with 36% of its kinetic energy on Sn, 30% on As (17% on As2 and 13% on As1) and 30% on Zn; and the lowest mode of the waves that double the cell, at q = (1/2, 1/2, 1/2), is 50 cm⁻¹, with 42% of its kinetic energy on As (40% on As2), 36% on Sn and 22% on Zn.", "A separate calculation of its harmonic spectrum, by frozen waves, found no imaginary mode at its own wavevectors.", "The remaining notes are on the crystal's structure and ground state.", "At its size, the gap in r²SCAN+rVV10 is typically 20 to 40% too narrow, by our tests, and can be under half the real one."]}, "run_times": {"this_property": ["Drawing of randomly displaced supercells: 2 s on 4 vCPUs (AMD EPYC).", "r²SCAN+rVV10 single point, 71 runs: from 6 s (32 atoms, 2×2×2 k-mesh) to 33 s (40 atoms, 3×3×3 k-mesh) on 16 vCPUs, summing to 13 min.", "r²SCAN+rVV10 single point, 111 runs: from 12 s (24 atoms, 9 k-points) to 2.4 min (40 atoms, 12 k-points) on 4 vCPUs, summing to 52 min.", "r²SCAN DFPT permittivity and Born charges with their ground state (8 atoms, 200 k-points, further k-points of its own for the field's response): 3.3 min on 16 vCPUs (AMD EPYC).", "phono3py and FourPhonon, phonon Boltzmann transport with three-phonon scattering and randomly sampled four-phonon processes, after a fit of force constants to given forces (8 atoms, 1,210 three-phonon q-points): 4.9 min on 16 vCPUs (Intel Xeon).", "Together these used 9.1 vCPU-hours."]}}